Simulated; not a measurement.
{"material": "amorphous Ca₇₀Zr₂₀Mg₅P₅", "nominal_atomic_percent": {"Ca": 70.0, "Mg": 5.0, "P": 5.0, "Zr": 20.0}, "how_its_cells_were_made": "The learned potential PET-MAD-S 1.6 cooled 6 melts of about 100 atoms (starting temperature 1900 to 2000 K) at 21 to 22 K/ps, with its pressure corrected to DFT's, to 45% of their starting temperature, and then to 300 K in a few ps. VASP, in r²SCAN at one k-point, without spin, then relaxed each glass's atoms and volume at 0 K. So fast a quench leaves more disorder than a real glass has, and the composition may really crystallise or unmix.", "caution": "Some of these results are doubtful; see the notes after them.", "cell": "Number 1 of 6. One cell's values scatter about the glass's.", "atoms_in_the_cell": {"Ca": 69, "Mg": 5, "P": 4, "Zr": 20}, "structure": {"method": "A learned potential's quench, relaxed in r²SCAN by VASP.", "cubic_cell_side_angstrom": 15.318, "positions_angstrom": {"Ca": [[10.26, 5.8, 4.42], [4.13, 3.11, 4.15], [1.23, 13.11, 0.82], [4.47, 9.43, 3.34], [10.92, 0.54, 9.85], [1.36, 0.13, 9.08], [4.06, 12.78, 8.61], [11.48, 10.75, 12.37], [14.08, 6.53, 6.78], [12.54, 8.59, 3.73], [10.02, 2.59, 2.22], [2.76, 6.85, 6.08], [4.73, 4.12, 9.68], [7.72, 5.87, 8.7], [7.12, 0.05, 3.77], [13.25, 10.34, 7.1], [1.63, 3.59, 7.35], [10.95, 3.9, 7.61], [1.22, 3.05, 1.98], [4.66, 0.64, 6.8], [11.46, 5.46, 0.74], [14.28, 3.9, 14.18], [13.99, 12.86, 10.1], [4.92, 2.71, 13.98], [10.78, 13.29, 1.22], [13.93, 4.94, 10.21], [8.91, 8.38, 11.3], [13.6, 3.92, 4.07], [7.92, 3.31, 5.22], [8.01, 10.75, 13.98], [0.76, 9.52, 4.41], [14.5, 8.82, 10.53], [12.58, 7.46, 13.39], [0.82, 12.52, 6.88], [13.74, 1.67, 7.57], [2.11, 13.06, 12.2], [5.48, 14.01, 13.83], [14.02, 1.22, 11.5], [4.09, 0.61, 1.56], [4.44, 0.59, 10.88], [3.38, 13.0, 4.06], [1.71, 3.51, 11.44], [10.2, 8.03, 7.3], [13.64, 13.56, 13.77], [8.28, 8.89, 4.13], [7.4, 13.78, 10.0], [13.93, 12.59, 3.66], [4.1, 10.81, 15.02], [10.39, 11.84, 4.91], [7.93, 0.48, 0.28], [7.02, 12.07, 1.96], [10.27, 4.63, 11.76], [11.7, 0.46, 4.55], [10.12, 9.13, 1.01], [9.67, 13.71, 12.74], [6.54, 11.99, 5.85], [13.57, 10.4, 0.45], [5.46, 11.0, 11.51], [9.1, 14.81, 6.82], [1.48, 0.96, 14.05], [13.75, 0.69, 1.38], [7.87, 1.73, 12.13], [7.31, 10.14, 8.67], [0.78, 0.51, 4.75], [10.42, 11.93, 8.99], [7.54, 2.16, 8.66], [15.12, 6.87, 1.06], [3.12, 6.25, 2.54], [11.21, 1.64, 14.03]], "Mg": [[12.68, 13.76, 6.99], [1.43, 9.81, 1.28], [5.42, 4.86, 6.49], [0.99, 9.03, 7.76], [1.56, 11.01, 9.84]], "P": [[8.67, 11.37, 11.21], [7.89, 6.4, 5.9], [4.63, 6.6, 8.23], [4.01, 3.69, 1.25]], "Zr": [[2.3, 4.79, 14.83], [3.8, 6.03, 12.53], [6.79, 5.26, 12.47], [6.43, 6.12, 3.68], [3.54, 10.29, 6.33], [2.82, 8.79, 11.68], [5.47, 5.71, 0.06], [5.85, 8.03, 6.35], [0.83, 9.98, 13.49], [0.81, 6.84, 12.85], [8.31, 5.88, 1.66], [8.21, 4.02, 14.75], [5.45, 7.51, 10.55], [2.31, 6.68, 9.68], [6.58, 8.3, 1.14], [6.6, 3.38, 1.94], [2.84, 7.74, 14.79], [5.82, 8.04, 13.48], [3.91, 9.17, 8.63], [8.44, 6.97, 14.35]]}}, "density": {"method": "The volume that VASP's r²SCAN gave after the learned potential's quench.", "known_error": "Against 31 measured amorphous metals it was 3% high on average, and its root-mean-square error in a change was 9%.", "g_per_cm3": 2.23}, "resistivity": {"method": "Calculated by the Kubo–Greenwood formula, in r²SCAN without spin, by our plane-wave PAW DFT code, at 500 eV on a shifted 3×3×3 mesh. The formula's delta function is broadened to a half-width of 0.1 eV at 1/e of its height. The conductivity is averaged over the axes. The structure is VASP's relaxed one, with no thermal motion, so the temperature enters only by the Fermi function. Spin–orbit coupling, localisation beyond the cell, and a real sample's impurities, voids and surfaces are left out.", "known_error": "It narrowly missed our bar on 93 measured amorphous metals with under 40% of Mn, Fe and Co. It was about 10% low on average, and the root-mean-square error of the logarithm was 26% (32% among films), against 53% for one constant. By a split made afterwards, the 71 that are based on transition metals give 21% against 28%, with 83% of clearly different pairs in the right order, where our bar is 85%. All ten that measure over 300 µΩ cm came out at 0.4 to 0.7 of that. Only one of the 93 held nitrogen, and none was a boride or phosphide of an early transition metal.", "cautions": ["Some of these results are doubtful; see the notes after them."], "at_300_k_microohm_cm": 129.0, "at_other_broadenings_microohm_cm": {"0.05 eV": 129.0, "0.2 eV": 137.0, "0.4 eV": 167.0}, "notes_on_the_results": {"cautions": ["In this cell, the program found no broadening at which the conductivity is level at 300 K.", "Among the checked alloys that were calculated at 100 to 200 µΩ cm, one constant did as well as this method (22%), so a small difference from another such alloy may not be real."]}}, "density_of_states": {"method": "Our sums over the same levels, in r²SCAN without spin, by our plane-wave PAW DFT code, each broadened by exp(−x²/s²) with s = 0.15 eV, and counting both spins.", "known_error": "It wasn't checked against measurements. A measured Sommerfeld coefficient is larger than the bare one, by the electrons' coupling to vibrations and spins.", "at_the_fermi_level_per_ev_and_atom": 1.1}, "notes_on_the_results": {"caution": ["Some or all of this alloy's cells have partly unmixed, into domains about as wide as a cell. So the values can depend on the cell's size, and needn't be a uniform glass's."]}, "run_times": ["r²SCAN ground state and Kubo–Greenwood sums in our DFT code (98 atoms): 607 s on 16 vCPUs (AMD EPYC)."]}